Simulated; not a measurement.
{"formula": "NaIn(AsO4)F", "space_group": "C2/c", "property": "band gap under pressure", "method": {"name": "r²SCAN, from cells of slightly less and more volume with the shape and atoms relaxed, at 0 K", "program": "dft", "known_error": "In our tests of r²SCAN on nine mostly stiff crystals without moments, the gap's dE/d ln V was on average 1.0 eV from the measured one and its dE/dP 7 meV per GPa, though a soft crystal's error per GPa can be many times that."}, "notes": ["The remaining notes are on the crystal's structure and ground state.", "The gap in r²SCAN is typically 20 to 30% too narrow, by our tests."], "caution": "Some of these results are doubtful; see the notes after them.", "structure": {"cell": {"a": 6.9, "b": 8.952, "c": 7.708, "beta": 115.66}, "sites": [["Na", "4e", 0, 0.3414, 0.25], ["In", "4a", 0, 0, 0], ["As", "4e", 0, 0.6859, 0.25], ["O", "8f", 0.1203, 0.2078, 0.6427], ["O", "8f", 0.1776, 0.4302, 0.9157], ["F", "4e", 0, 0.0952, 0.25]], "relaxed_in": "r²SCAN", "starting_structure": "a calculated one from the Open Quantum Materials Database"}, "values": {"gap_slope_with_pressure_meV_per_GPa": 63.7, "gap_slope_with_log_volume_eV": -4.34, "least_direct_gap_slope_with_log_volume_eV": -4.34, "hydrostatic_bulk_modulus_GPa": 68.1}, "ground_state": {"method": "r²SCAN", "program": "dft", "energy_above_hull_meV_per_atom": 0, "band_gap_eV": 3.54, "magnetic_order": "none"}, "notes_on_the_results": {"notes": ["With 2% less and more volume (steps of 0.02 in ln V), and the shape and atoms relaxed, the pressure changes by +1.42 and −1.30 GPa, which is a bulk modulus of 68.1 GPa. Each 1% of volume changes a by 0.44%, b by 0.14% and c by 0.49%, and the angles too.", "The r²SCAN gap changes by +84 meV when squeezed and by −90 meV when stretched, so dE/d ln V is −4.34 eV and dE/dP is 63.7 meV per GPa.", "The gap stays direct, so the least direct gap has nearly the same slope.", "Its elastic constants didn't settle whether the structure is mechanically stable, and these results are for it with its symmetry kept."]}, "run_times": {"this_property": ["r²SCAN relaxation in a fixed cell, 9 runs (16 atoms, 175 k-points): from 12 s (1 step) to 28 s (5 steps) on 16 vCPUs (Intel Xeon), summing to 2.9 min.", "r²SCAN single point with band energies, 3 runs (16 atoms, bands at 58 k-points): from 5 s (45 k-points) to 9 s (48 k-points) on 16 vCPUs (Intel Xeon), summing to 20 s.", "Together these used 51 vCPU-minutes."]}}